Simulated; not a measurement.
{"conductor": "Mo3Si (A15)", "space_group": "Pm-3n (223)", "shape": "a free-standing (111) film with both faces ending in Si", "atoms_in_the_bare_cut's_repeat": "Mo15Si6", "nominal_thickness_nm_at_r²SCAN's_lattice": 0.74, "series": ["The (111) films of Mo3Si (A15) with both faces ending in Si", "Conductors' bare films of about 0.7 nm in thickness"], "about": "The ballistic conductance counts the channels that are open along the current, with the atoms at rest. It's the most that this perfect periodic structure could pass, with ideal contacts, and isn't a resistivity: a real line conducts far less once it's longer than a mean free path, and roughness can scatter its surface's states most.", "method": "Plane-wave PAW DFT in VASP, in r²SCAN, PBEsol, RPBE and PBEsol+SOC, at 450 eV, with the datasets Si and Mo_pv, about 15 Å of vacuum and no dipole correction. The structure is r²SCAN's, and in PBEsol and RPBE it's scaled evenly to that method's own bulk volume, without being relaxed again. PBEsol+SOC adds spin–orbit coupling to PBEsol's converged potential, without further self-consistency. The self-consistent run, which gives the work function, has a Gaussian smearing of 0.06 eV, and k-points that span 60 Å or more. In its fixed potential we took the bands and their slopes at 168 k-points in r²SCAN, on a mesh that is 2 times as fine near the Fermi level. Our own script then continued each level linearly across its cell of that mesh, found the chemical potential at 300 K, and averaged the number of open channels over the electrons' energies. The bulk's values are calculated likewise, along the same direction. The nominal thickness is that of a layer that holds the conductor's atoms at the bulk's mean volume for an atom. The excess energy is at 0 K, over as much of the bulk crystal as its atoms make, with the rest as diamond Si. That is a lower bound, as the conductor may form a richer compound before it can stand beside that element. 1 fΩ m² is 10⁻¹⁵ Ω m², and one quantum is 77.5 µS.", "structure_found_by": "It's a flat cut through the crystal. It keeps r²SCAN's bulk lattice along its plane, in the shortest repeat. PBEsol relaxed all its atoms, both as cut and from a shaken start with no symmetry. The shaken one ended no lower, to within 7 meV, so r²SCAN then relaxed the other. Longer repeats and other packings weren't searched, so it needn't be the lowest form, and a real film might reconstruct or break up. r²SCAN's relaxation has 0.1 eV of smearing, and k-points that span 40 Å or more. With those it also tried a start with parallel moments and one with mixed signs. No moment of 0.1 μB stayed that lowers the cell by 3 meV, so the final runs start with no spin.", "tests": "Our sums gave free electrons' exact conductance within 1% in one, two and three dimensions, but they can miscount at a node or a small gap, usually upwards, unless the mesh there is very fine. Several metals' bulk conductances are within about 1% of those that a second code, our DFT code, gave by another method, and CoSi's and CuAl2's within 3%. A finer mesh moved most tested bulks' by at most about 1%. In seven films, of Cu, Ru, Mo, NiAl, MoP, CoSi and NbAs, a cutoff of 600 eV, 5 Å more vacuum, denser k-points or a finer mesh for the bands moved r²SCAN's conductance by at most 1.1%, its excess energy by 0.4% and its work function by 0.03 eV (0.7%). ", "lab_check": "The conductance hasn't been checked against measurements. The work functions missed our check, on 24 clean faces of ten elements, in films of 1.5 nm or more, against Derry, Kern and Worth's recommended values (as arXiv:1902.07811 quotes them). On average r²SCAN's were 0.28 eV (5.9%) off, PBEsol's 0.20 eV (4.2%) and RPBE's 0.41 eV (8.7%), mostly too low, where our mark was 5%. Their changes between faces were 38 to 43% off, against a mark of 35%, though about 89% had the right sign.", "results": {"r²SCAN": {"ballistic_conductance_along": {"[10-1]": {"in_quanta_of_2e2_over_h_per_nm_of_width": 3.22, "per_area_of_the_cross_section_per_fOhm_m2": 0.337, "the_bulk's_per_fOhm_m2": 0.781, "over_the_bulk's": 0.431, "quanta_with_the_chemical_potential_shifted_by_eV": {"-0.2": 3.79, "-0.1": 3.24, "+0.1": 2.01, "+0.2": 1.91}, "conductivity_over_the_bulk's_if_all_states_had_one_lifetime": 0.116}, "[1-21]": {"in_quanta_of_2e2_over_h_per_nm_of_width": 3.27, "per_area_of_the_cross_section_per_fOhm_m2": 0.342, "the_bulk's_per_fOhm_m2": 0.793, "over_the_bulk's": 0.43, "quanta_with_the_chemical_potential_shifted_by_eV": {"-0.2": 3.81, "-0.1": 3.28, "+0.1": 1.96, "+0.2": 1.88}, "conductivity_over_the_bulk's_if_all_states_had_one_lifetime": 0.116}}, "density_of_states_at_the_chemical_potential_per_eV_and_atom_of_the_conductor": 0.792, "the_bulk's_density_of_states": 0.44, "work_function_eV": 4.34, "excess_energy_eV_per_atom": 0.662, "excess_energy_per_nominal_surface_J_m2": 2.69}, "PBEsol": {"lengths_scaled_by": 0.9942, "ballistic_conductance_along": {"[10-1]": {"in_quanta_of_2e2_over_h_per_nm_of_width": 3.24, "per_area_of_the_cross_section_per_fOhm_m2": 0.341, "the_bulk's_per_fOhm_m2": 0.771, "over_the_bulk's": 0.443, "quanta_with_the_chemical_potential_shifted_by_eV": {"-0.2": 3.81, "-0.1": 2.96, "+0.1": 2.1, "+0.2": 2.08}, "conductivity_over_the_bulk's_if_all_states_had_one_lifetime": 0.112}, "[1-21]": {"in_quanta_of_2e2_over_h_per_nm_of_width": 3.25, "per_area_of_the_cross_section_per_fOhm_m2": 0.342, "the_bulk's_per_fOhm_m2": 0.782, "over_the_bulk's": 0.437, "quanta_with_the_chemical_potential_shifted_by_eV": {"-0.2": 3.86, "-0.1": 3.0, "+0.1": 2.05, "+0.2": 2.07}, "conductivity_over_the_bulk's_if_all_states_had_one_lifetime": 0.112}}, "density_of_states_at_the_chemical_potential_per_eV_and_atom_of_the_conductor": 0.836, "the_bulk's_density_of_states": 0.448, "work_function_eV": 4.38, "excess_energy_eV_per_atom": 0.69, "excess_energy_per_nominal_surface_J_m2": 2.84}, "RPBE": {"lengths_scaled_by": 1.0074, "ballistic_conductance_along": {"[10-1]": {"in_quanta_of_2e2_over_h_per_nm_of_width": 3.22, "per_area_of_the_cross_section_per_fOhm_m2": 0.334, "the_bulk's_per_fOhm_m2": 0.764, "over_the_bulk's": 0.437, "quanta_with_the_chemical_potential_shifted_by_eV": {"-0.2": 3.67, "-0.1": 3.21, "+0.1": 1.93, "+0.2": 1.99}, "conductivity_over_the_bulk's_if_all_states_had_one_lifetime": 0.116}, "[1-21]": {"in_quanta_of_2e2_over_h_per_nm_of_width": 3.24, "per_area_of_the_cross_section_per_fOhm_m2": 0.336, "the_bulk's_per_fOhm_m2": 0.775, "over_the_bulk's": 0.434, "quanta_with_the_chemical_potential_shifted_by_eV": {"-0.2": 3.72, "-0.1": 3.25, "+0.1": 1.88, "+0.2": 1.97}, "conductivity_over_the_bulk's_if_all_states_had_one_lifetime": 0.116}}, "density_of_states_at_the_chemical_potential_per_eV_and_atom_of_the_conductor": 0.86, "the_bulk's_density_of_states": 0.475, "work_function_eV": 4.17, "excess_energy_eV_per_atom": 0.583, "excess_energy_per_nominal_surface_J_m2": 2.33}, "PBEsol+SOC": {"lengths_scaled_by": 0.9942, "ballistic_conductance_along": {"[10-1]": {"in_quanta_of_2e2_over_h_per_nm_of_width": 3.07, "per_area_of_the_cross_section_per_fOhm_m2": 0.323, "the_bulk's_per_fOhm_m2": 0.763, "over_the_bulk's": 0.424, "quanta_with_the_chemical_potential_shifted_by_eV": {"-0.2": 3.32, "-0.1": 2.82, "+0.1": 2.08, "+0.2": 2.05}, "conductivity_over_the_bulk's_if_all_states_had_one_lifetime": 0.104}, "[1-21]": {"in_quanta_of_2e2_over_h_per_nm_of_width": 3.06, "per_area_of_the_cross_section_per_fOhm_m2": 0.322, "the_bulk's_per_fOhm_m2": 0.775, "over_the_bulk's": 0.416, "quanta_with_the_chemical_potential_shifted_by_eV": {"-0.2": 3.34, "-0.1": 2.86, "+0.1": 2.03, "+0.2": 2.04}, "conductivity_over_the_bulk's_if_all_states_had_one_lifetime": 0.104}}, "density_of_states_at_the_chemical_potential_per_eV_and_atom_of_the_conductor": 0.82, "the_bulk's_density_of_states": 0.446}}, "agreement_on_the_conductance_per_area": {"[10-1]": {"range_across_methods_as_percent_of_their_mean": 5, "it_is": "below the bulk's in every method"}, "[1-21]": {"range_across_methods_as_percent_of_their_mean": 6, "it_is": "below the bulk's in every method"}}, "inside_the_film": {"about": "In r²SCAN. The shares of the conductance along [10-1] weigh each state by its projections on the atoms' spheres, which favour d orbitals.", "layers": 11, "spacings_of_the_top_layers_in_the_bulk_and_here_A": [[0.706, 0.61], [0.706, 0.654], [0.706, 0.619]], "percent_of_the_conductance_by_layer_from_the_top": [["Si", 1.3], ["Mo3", 26.7], ["Si", 0.6], ["Mo3", 11.4], ["Si", 0.3], ["Mo3", 19.3], ["Si", 0.3], ["Mo3", 11.4], ["Si", 0.6], ["Mo3", 26.7], ["Si", 1.3]]}, "structure_in_r²SCAN": {"repeat_A": [[6.9142, 0.0, 0.0], [3.4571, 5.9879, 0.0]], "currents'_directions": {"[10-1]": [1.0, 0.0, 0.0], "[1-21]": [0.0, -1.0, 0.0]}, "atoms_A": [["Si", 3.457, 1.996, 7.722], ["Mo", 0.717, 1.529, 8.332], ["Mo", 5.232, -0.143, 8.332], ["Mo", 4.422, 4.602, 8.332], ["Si", 6.914, 3.992, 8.986], ["Mo", 2.504, 0.523, 9.605], ["Mo", 5.209, 1.907, 9.605], ["Mo", 2.658, 3.558, 9.605], ["Si", 0.0, 0.0, 10.425], ["Mo", 7.759, 5.455, 11.05], ["Mo", 5.225, 3.992, 11.05], ["Mo", 7.759, 2.529, 11.05], ["Si", 3.457, 1.996, 11.675], ["Mo", 2.658, 4.426, 12.495], ["Mo", 1.752, 0.089, 12.495], ["Mo", 5.961, 1.473, 12.495], ["Si", 6.914, 3.992, 13.114], ["Mo", 4.422, 3.382, 13.768], ["Mo", 1.775, 2.139, 13.768], ["Mo", 4.174, 0.467, 13.768], ["Si", 0.0, 0.0, 14.378]]}, "run_times": ["r²SCAN relaxation of a bulk crystal, in VASP, 4 runs (2 to 8 atoms): 14 to 105 s each on 16 vCPUs (AMD EPYC, Intel Xeon).", "r²SCAN bands of a bulk crystal, in VASP (8 atoms): 217 s on 32 vCPUs (Intel Xeon).", "PBEsol relaxation of a bulk crystal, in VASP, 4 runs (2 to 8 atoms): 5 to 57 s each on 16 vCPUs (AMD EPYC, Intel Xeon).", "PBEsol bands of a bulk crystal, in VASP (8 atoms): 180 s on 32 vCPUs (AMD EPYC).", "RPBE relaxation of a bulk crystal, in VASP, 4 runs (2 to 8 atoms): 10 to 67 s each on 16 vCPUs (AMD EPYC, Intel Xeon).", "RPBE bands of a bulk crystal, in VASP (8 atoms): 150 s on 32 vCPUs (AMD EPYC).", "PBEsol bands with spin–orbit coupling of a bulk crystal, in VASP (8 atoms): 660 s on 32 vCPUs (AMD EPYC).", "PBEsol relaxation of a film, in VASP, 2 runs (21 atoms): 303 to 1,149 s each on 32 vCPUs (AMD EPYC, Intel Xeon).", "r²SCAN relaxation of a film, in VASP (21 atoms): 635 s on 32 vCPUs (AMD EPYC).", "r²SCAN single point of a film, in VASP, 2 runs (21 atoms): 927 to 1,737 s each on 32 vCPUs (AMD EPYC, Intel Xeon).", "r²SCAN bands of a film, in VASP (21 atoms): 8,805 s on 32 vCPUs (AMD EPYC).", "r²SCAN single point of a bulk crystal, in VASP, 2 runs (2 to 8 atoms): 27 to 403 s each on 16 vCPUs (AMD EPYC).", "PBEsol bands of a film, in VASP (21 atoms): 2,192 s on 32 vCPUs (AMD EPYC).", "PBEsol single point of a bulk crystal, in VASP, 2 runs (2 to 8 atoms): 9 to 169 s each on 16 vCPUs (AMD EPYC, Intel Xeon).", "RPBE bands of a film, in VASP (21 atoms): 2,367 s on 32 vCPUs (Intel Xeon).", "RPBE single point of a bulk crystal, in VASP, 2 runs (2 to 8 atoms): 9 to 139 s each on 16 vCPUs (AMD EPYC).", "PBEsol bands with spin–orbit coupling of a film, in VASP (21 atoms): 7,313 s on 32 vCPUs (AMD EPYC)."]}